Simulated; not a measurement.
{"formula": "PdCrO4", "space_group": "I4_1md", "property": "magnetic ground state among collinear orders", "method": {"name": "r²SCAN", "program": "dft", "known_error": "On oxides and halides that come out as metals without a U in our tests, it told rightly whether a magnet has a net moment or is an antiferromagnet in 25 of 44, and gave moments to 32 of 38 that have no magnetic order. Its competing phases and elements may have used any of our builds. Put on one zero, their energies agreed within 0.13 meV per atom in nine of ten, but about one magnetic run in fifty ended in another state."}, "notes": ["The moments are spins alone, and a site's is that within a sphere whose radius is about 0.4 of its atom's shortest bond.", "A label such as O1 counts that element's sites, in the structure's order.", "The polarisation is averaged over about 0.1 eV.", "Without a U, r²SCAN can turn an insulating oxide or halide with moments into a metal.", "r²SCAN can give a metal moments that are too large, or that the real one lacks, and can choose the wrong order."], "caution": "Some of these results are doubtful; see the notes after them.", "values": {"magnetic_order": "ferromagnetic", "kind_of_order_is_decided_in_this_method": true, "net_moment_μB_per_formula_unit": 2.0, "magnetisation_T": 0.39, "site_moments_μB": {"Pd": 0.03, "Cr": 1.77, "O1": -0.09}, "spin_polarisation_at_fermi_level_percent": 100, "whole_band_gap_of_the_insulating_spin_eV": 1.02, "list_of_orders": [{"order": "parallel spins", "energy_meV_per_magnetic_atom": 0}, {"order": "spins opposed in 1/4 of the Cr–Cr pairs at 3.50 Å, half at 5.38 Å and 3/4 at 7.22 Å", "energy_meV_per_magnetic_atom": 29}, {"order": "spins opposed in 1/4 of the Cr–Cr pairs at 3.50 Å, half at 5.38 Å and half at 7.22 Å", "energy_meV_per_magnetic_atom": 30}, {"order": "spins opposed in half of the Cr–Cr pairs at 3.50 Å, half at 5.38 Å and half at 7.22 Å", "energy_meV_per_magnetic_atom": 60}, {"order": "spins opposed in all of the Cr–Cr pairs at 3.50 Å, none at 5.38 Å and all at 7.22 Å", "energy_meV_per_magnetic_atom": 125}]}, "structure": {"cell": {"a": 6.316, "c": 6.012}, "sites": [["Pd", "4a", 0, 0, 0], ["Cr", "4a", 0, 0, 0.4937], ["O", "8b", 0, 0.3005, 0.5061], ["O", "8b", 0, 0.3096, 0.9893]], "relaxed_in": "r²SCAN", "starting_structure": "a calculated one from the Alexandria database"}, "ground_state": {"method": "r²SCAN", "program": "dft", "energy_above_hull_meV_per_atom": 33}, "notes_on_the_results": {"notes": ["By their coarse meshes of k-points, the list's energies can be several meV off.", "In a separate calculation of its elastic constants at 0 K, a strain lowered the structure's energy, so it came out mechanically unstable. These values are for it undistorted.", "Another structure of this formula, one built by analogy with a form of NiCrO₄, in space group Cmcm, lies 11 meV per atom below the crystal.", "This is the lowest state found from 16 collinear starts. The list's distances and energies, per Cr, are from rougher runs with fewer k-points, on the structure relaxed from parallel spins. With the two compared states relaxed and with the full k-points, the best other state of short period lies 26 meV per Cr higher. An order that turns over less often, as with two layers up and two down, or unevenly, as with one spin in four, lies closer to parallel spins, at +21 meV per Cr with the full k-points, but isn't counted as the best other state. The list leaves out further states, from +77 up.", "It is a half-metal, with its gap in the minority spin."]}}